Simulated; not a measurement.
{"film": "amorphous GeSe₂", "guest": "Rb", "method": "Plane-wave PAW DFT in our DFT code, at Γ, in fixed periodic cells with one added atom of the guest. Many starts were proposed by a learned potential, and r²SCAN found every structure here, with a cutoff of 330 eV, coarse grids and a held total spin. Energies are single points at those structures, with a free spin and the program's search for lower electronic states, in r²SCAN, r²SCAN+rVV10 and PBEsol at 570 eV, and in HSE06 and DD-PBE0 at 510 eV. (The cutoffs are smooth, and the program's warnings quote their upper ends, 10% higher.) Another method may prefer another site, spin or path than r²SCAN's. DD-PBE0 is PBE0 with 1/ε∞ of exact exchange, here 0.18. A full shell with a wide gap was tested for a magnetic state only in r²SCAN. There is no spin–orbit coupling, and no thermal or zero-point term. A cell's highest filled and lowest empty Kohn–Sham levels are given where they lie at the guest, shifted for its images, which can put them outside the gap.", "cells": "The film is modelled by 6 periodic cells, with no surface, which were chosen from 10 for a low energy and a wide gap. First a learned NEP potential quenched them from the melt at a median rate of about 0.5 K/ps under 0.3 GPa, and the learned PET-MAD-S 1.6 annealed those. r²SCAN, in an earlier build of our DFT code, then aged each by keeping whichever of over 100 local disturbances lowered it, and r²SCAN+rVV10 relaxed it to zero stress. This record uses 3 of them. ", "check_against_measurements": "We found no measured energy of solution or charge level to check these against. In As₂Se₃, cells with Cu, Ag or Au are stablest at −1 at mid-gap, while tracers of all three drift as about +1 in the real glass. In HSE06, +1 lies under 0.1 eV higher (4% of the gap or less). The guest's Bader charge is nearly the same at both, so the glass holds the two further electrons. Ten ions' bonds in silica, two silicate glasses and As₂Se₃ were a mean of 3.7% from those in X-ray absorption, and mostly too long, which missed our mark of 3%. The measured ions have compensating charges nearby, which these lack, and six are in a glass of another composition.", "known_errors": "Cells scatter by a median 0.14 eV, and in 10 trials another seed's first search moved the stablest energy by a mean of 0.15 eV (each about 6% of a typical one), and at worst by 0.65 eV. In cells four times as large, 9 energies at charge +1 moved by a mean of 0.02 eV (about 1%), 16 at +2 by 0.10 eV (2%), and 10 at higher charges by 0.25 eV (5%), and at worst by 0.53 eV. About a tenth of charged sites have a potential that is centred away from the guest, and can be further off. VASP's r²SCAN, at the same structures, differed from 21 energies of solution by a mean of 0.04 eV (1.5%). A search twice as hard found a site over 0.1 eV lower for 16 of 81 charges, and ended that much higher for 3. Real films have rarer and deeper sites, and other defects, than a few small cells do, and their density may differ.", "film_alone": {"atoms_in_a_cell": {"Ge": 34, "Se": 68}, "density_g_per_cm3": 4.15, "r²SCAN_permittivity_at_Γ_as_a_median_of_three_cells": {"static": 7.86, "optical": 5.7}, "flaws_summed_over_these_cells": {"Ge with 2 bonds": 5, "Ge with 3 bonds": 3, "Se with 3 bonds": 4, "Se with 1 bonds": 1}}, "definitions": "An energy of solution is that of moving one atom from its own crystal (bcc Rb, relaxed in each semilocal method on a dense mesh), or from the vacuum, to the lowest site found in a cell. Any electrons go to or from the middle of that method's gap. A real contact sets another Fermi level, and each eV higher adds the charge × 1 eV, so a negative energy needn't mean that the metal dissolves. A charge is the whole cell's, and needn't be the guest's oxidation state. Its images are corrected by Kumagai and Oba's scheme. Charges from 0 to +1 were tried. A learned potential relaxed over 100 starts in a cell, in its voids and its bonds, and at each charge r²SCAN relaxed the lowest few and some others. The guest replaces no atom, so a slow reaction with the film could end lower. A charge has values only if r²SCAN leaves no loose electron, hole or spin in the film in at least half of the cells, though the film's own bonds may take up or give a pair of electrons. A level under 0 or over the gap lies in a band. Two of the film's atoms count as bonded up to 0.33 Å over their covalent radii's sum, unless both are Si, Ge, B or P and they share two or more N, O or C neighbours. A bond is listed as broken or made only if their distance also changes by over 0.5 Å, and a metal's contacts with metals, Si or Ge aren't listed.", "stablest_charge_at_mid-gap": {"r²SCAN": "+1", "r²SCAN+rVV10": "+1", "PBEsol": "+1", "HSE06": "+1", "DD-PBE0": "+1"}, "its_mean_energy_of_solution_eV": {"from_its_crystal": {"r²SCAN": -2.63, "r²SCAN+rVV10": -2.82, "PBEsol": -2.41}, "from_the_free_atom": {"r²SCAN": -3.37, "r²SCAN+rVV10": -3.65, "PBEsol": -3.24, "HSE06": -3.14, "DD-PBE0": -3.11}}, "references'_moments_μB": {"the_free_atom": 1.0}, "methods_agree_on": {"the_sign_from_its_crystal": true, "the_sign_from_the_free_atom": true}, "by_charge": {"+1": {"mean_from_its_crystal_eV": {"r²SCAN": -2.63, "r²SCAN+rVV10": -2.82, "PBEsol": -2.41}, "mean_from_the_free_atom_eV": {"r²SCAN": -3.37, "r²SCAN+rVV10": -3.65, "PBEsol": -3.24, "HSE06": -3.14, "DD-PBE0": -3.11}, "r²SCAN_lowest_sites": {"cell 1": {"from_its_crystal_eV": -2.66, "charge_correction_in_that_eV": 0.21, "film's_bonds_changed": "none", "neighbours_Å": "Se 3.48, Se 3.50, Se 3.56, Se 3.65, Se 3.68, Se 3.69, Se 3.76, Se 3.81, Se 3.97", "guest's_Bader_charge_e": 0.84, "cell's_moment_μB": 0, "atoms_within_3.6_Å_of_the_guest_xyz": "Se -1.50 -2.94 1.12; Se 0.91 0.52 3.34; Se -1.02 2.68 -2.12"}, "cell 2": {"from_its_crystal_eV": -2.59, "charge_correction_in_that_eV": 0.21, "film's_bonds_changed": "none", "neighbours_Å": "Se 3.46, Se 3.51, Se 3.59, Se 3.70, Se 3.71, Se 3.76, Se 3.85, Se 3.85", "guest's_Bader_charge_e": 0.86, "cell's_moment_μB": 0, "atoms_within_3.6_Å_of_the_guest_xyz": "Se 1.41 -1.25 2.90; Se -1.68 1.71 -2.57; Se 0.54 3.54 0.16"}, "cell 3": {"from_its_crystal_eV": -2.63, "charge_correction_in_that_eV": 0.21, "film's_bonds_changed": "none", "neighbours_Å": "Se 3.52, Se 3.64, Se 3.67, Se 3.97, Se 3.98", "guest's_Bader_charge_e": 0.88, "cell's_moment_μB": 0, "highest_filled_level": {"share_on_the_guest": 0.01}, "atoms_within_3.6_Å_of_the_guest_xyz": "Se 2.40 0.33 2.55"}}}}, "charges_with_no_value": {"0": "In r²SCAN much of the spin lies in the film, away from the guest, in most or all of the cells."}, "doubts": ["Some of these results are doubtful; see the notes after them."], "notes_on_the_results": {"doubts": ["At charge +1 in cell 3, the guest binds to or undoes a flaw of the cell's own (Se with 1 bonds), which may hold some of the charge, and may be rarer in a real film."]}, "run_times": ["the guest's starting places, by geometry alone, 3 runs: 7 to 10 s each on 4 vCPUs (AMD EPYC 9755).", "relaxations with a learned potential, and not DFT, 12 runs (103 atoms): 3 to 29 s each on one shared H100.", "relaxations at each charge, in r²SCAN at the searches' cutoff, in our DFT code, 3 runs (103 atoms): 45 to 56 s each on one H100.", "single points in r²SCAN, then r²SCAN+rVV10, then PBEsol, with the search for lower states, in our DFT code, 6 runs (102 to 103 atoms): 239 to 686 s each on 8 vCPUs (AMD EPYC, AMD EPYC 9755).", "single points in HSE06, then DD-PBE0, with the search for lower states, in our DFT code, 3 runs (102 atoms): 45 to 49 s each on one H200.", "single points in HSE06, then DD-PBE0, with the search for lower states, in our DFT code, 3 runs (103 atoms): 52 to 61 s each on one H100.", "relaxations of the film with the guest taken out, in r²SCAN at the searches' cutoff, in our DFT code, 3 runs (102 atoms): 129 to 205 s each on 4 vCPUs (AMD EPYC 9755).", "the free atom in r²SCAN, in our DFT code (1 atoms): 24 s on 8 vCPUs (AMD EPYC).", "the free atom in r²SCAN+rVV10, in our DFT code (1 atoms): 31 s on 8 vCPUs (AMD EPYC).", "the free atom in PBEsol, in our DFT code (1 atoms): 10 s on 8 vCPUs (AMD EPYC).", "the free atom in HSE06, in our DFT code (1 atoms): 27 s on 8 vCPUs (AMD EPYC).", "the free atom in DD-PBE0, in our DFT code (1 atoms): 45 s on 8 vCPUs (AMD EPYC 9755).", "the guest's own crystal, relaxed in r²SCAN, in our DFT code (1 atoms): 12 s on 8 vCPUs (AMD EPYC).", "the guest's own crystal, relaxed in r²SCAN+rVV10, in our DFT code (1 atoms): 15 s on 8 vCPUs (AMD EPYC).", "the guest's own crystal, relaxed in PBEsol, in our DFT code (1 atoms): 9 s on 8 vCPUs (AMD EPYC)."]}